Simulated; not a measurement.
{"formula": "K2EuGeSe5", "space_group": "P2_1/c", "property": "relaxed structure and ground state", "method": {"name": "r²SCAN+D3", "program": "dft", "in_general": "The crystal is relaxed with density functional theory in a plane-wave PAW code, using r²SCAN+D3, with spin. That is r²SCAN, a meta-GGA functional, with the D3(BJ) correction for dispersion forces. DFT starts from a learned potential's guess (PET-MAD or PET-OMat) where that lies near the starting structure, and from the starting structure too where the guess goes far. A few collinear magnetic orders are tried wherever a moment survives, and the relaxation keeps the starting symmetry unless such an order lowers it. All this is at 0 K, for perfectly ordered crystals, without zero-point energy, spin–orbit coupling or a Hubbard U. D3 adds an attraction between pairs of atoms, whose strength goes by their elements and their numbers of neighbours. It is used with Becke–Johnson damping and without its three-body term. D4 has one, but its pair terms differ too, since they depend on charges and have other fitted numbers. In the binding between layers, chains or molecules, that difference outweighed the triples in about half of 38 crystals that we compared. For some elements the pairs' strength can change abruptly with the number of neighbours, which put steps of up to 75 meV per atom in the energies of their measured crystals as we scaled the cells. Such steps turned up with Cr, Mn, Fe, Co, Ni, Ge, Mo, Tc, Ru, Pd, In, Sn, W, Re, Tl and Pb, though seldom with some of them.", "caveats": ["r²SCAN can make the volume of a compound of divalent Eu 5% too small. It also binds trivalent Eu too weakly, by about 0.6 eV for each Eu atom beyond its usual error, in our test against measurement."]}, "notes": ["r²SCAN can make the volume of a compound of divalent Eu 5% too small. It also binds trivalent Eu too weakly, by about 0.6 eV for each Eu atom beyond its usual error, in our test against measurement.", "The dispersion term of r²SCAN+D3 can change abruptly with an atom's number of neighbours. As we scaled measured crystals' cells, this put steps of up to 5 meV per atom in the energies of some with Ge. We didn't check this crystal or its elements' references for such a step. One could make its cell and energy wrong."], "caution": "Some of these results are doubtful; see the notes after them.", "values": {"volume_Å3_per_atom": 28.35, "density_g_per_cm3": 4.54, "formation_energy_eV_per_atom": -1.221, "band_gap_eV": 0.3, "least_direct_gap_eV": 0.3, "magnetic_order": "ferromagnetic", "net_spin_moment_μB_per_formula_unit": 7.0, "largest_atomic_spin_moment_μB": 6.82}, "structure": {"cell": {"a": 11.734, "b": 9.888, "c": 8.798, "beta": 90.46}, "sites": [["K", "4e", 0.0407, 0.2047, 0.0215], ["K", "4e", 0.1986, 0.5491, 0.8712], ["Eu", "4e", 0.4842, 0.2282, 0.1033], ["Ge", "4e", 0.2523, 0.0177, 0.7989], ["Se", "4e", 0.0684, 0.5122, 0.1987], ["Se", "4e", 0.2529, 0.6425, 0.5039], ["Se", "4e", 0.2889, 0.2423, 0.8671], ["Se", "4e", 0.4064, 0.5368, 0.1359], ["Se", "4e", 0.4177, 0.565, 0.6696]], "relaxed_in": "r²SCAN+D3", "starting_structure": "a measured one from the Crystallography Open Database", "before_relaxation": {"space_group": "P2_1/c", "cell": {"a": 11.806, "b": 9.963, "c": 8.946, "beta": 91.19}, "sites": [["K", "4e", 0.0559, 0.1995, 0.0395], ["K", "4e", 0.1978, 0.5559, 0.8743], ["Eu", "4e", 0.4837, 0.2306, 0.1053], ["Ge", "4e", 0.253, 0.0207, 0.7908], ["Se", "4e", 0.0697, 0.5143, 0.1945], ["Se", "4e", 0.2468, 0.6306, 0.5004], ["Se", "4e", 0.2878, 0.2446, 0.8572], ["Se", "4e", 0.4037, 0.5381, 0.1352], ["Se", "4e", 0.4079, 0.566, 0.6589]]}}, "measured": ["Measured at 167 K: a = 11.806 Å, b = 9.963 Å, c = 8.946 Å and β = 91.19° (Evenson and Dorhout, Inorganic Chemistry, 2001; COD 4319633). The relaxed volume is 3.0% smaller. In the measured cell, the relaxed fractional coordinates put every atom within 0.25 Å of its measured place. One Se atom's nearest Se in the measured crystal lies at 2.44 Å, and in the relaxed one those two lie 2.53 Å apart. Either the calculation or the measurement may be at fault, since published coordinates are often much less sure than the cell."], "notes_on_the_results": {"notes": ["Relaxed K₂EuGeSe₅: space group P2_1/c, 36 atoms in the primitive cell, 28.35 Å³ per atom, 4.54 g/cm³", "Neighbours: K1 has 6 Se at 3.24 to 3.63 Å [2 more Se at 4.23 to 4.24 Å]. K2 has 7 Se at 3.14 to 3.43 Å. Eu has 9 Se at 3.06 to 3.39 Å. Ge has 4 Se (2 at 2.34, 1 at 2.38 and 1 at 2.40 Å) [GeSe₄ tetrahedron, angles 101 to 117°]. Se1 has 1 Ge at 2.34 Å and 6 K at 3.24 to 3.63 Å. Se2 has 1 Ge at 2.40 Å, 1 Se at 2.53 Å (Ge–Se–Se 103°), 3 K (1 at 3.33, 1 at 3.43 and 1 at 3.51 Å) and 1 Eu at 3.34 Å. Se3 has 1 Ge at 2.34 Å, 2 Eu at 3.08 and 3.29 Å and 2 K at 3.21 and 3.24 Å. Se4 has 1 Ge at 2.38 Å, 1 Se at 2.85 Å (Ge–Se–Se 96°), 3 Eu (1 at 3.20, 1 at 3.23 and 1 at 3.39 Å) and 1 K at 3.36 Å. Se5 has 2 Se at 2.53 and 2.85 Å, 3 Eu (1 at 3.06, 1 at 3.08 and 1 at 3.12 Å) and 1 K at 3.14 Å. The shortest K–Ge distance is 3.67 Å and K–K 3.84 Å.", "DFT ends in this structure both from the starting structure and from a learned potential's guess.", "Formation energy: −1.221 eV per atom, from bcc K (space group Im-3m), distorted bcc Eu (space group Cmme, antiferromagnetic in r²SCAN+D3), Ge (space group Fd-3m) and trigonal Se (space group P3_121).", "Magnetism: undecided, since the lowest states are too close to rank with confidence. One has opposed spins and no net moment, and the results here are for another, which is ferromagnetic, with a net moment of 7.00 μB per formula unit (μ₀M = 0.320 T). The moments within atomic spheres, whose radii are about 0.4 of each atom's shortest bond and so grow with it, are Eu 6.82 μB.", "This is the lowest state found from 13 collinear starts. On the structure relaxed from parallel spins, rougher runs with fewer k-points give the states these energies in meV per Eu, by the share of Eu–Eu pairs that are opposed: none at 4.42 Å, none at 4.88 Å, none at 5.59 Å and all at 11.73 Å, 0.0; parallel, 0; none at 4.42 Å, all at 4.88 Å, all at 5.59 Å and all at 11.73 Å, +0.2; none at 4.42 Å, all at 4.88 Å, all at 5.59 Å and none at 11.73 Å, +0.2; all at 4.42 Å, all at 4.88 Å, none at 5.59 Å and all at 11.73 Å, +0.8. With the full k-points, and relaxed only where that promised a gain, the best other state lies within 0.1 meV per Eu of it. The list leaves out further states, from +0.5 up.", "Band gap (r²SCAN+D3): 0.30 eV, direct, at a point near k = (0.18, 0, 0.3). Both edges belong to the majority spin. The valence bands are as high at the zone-boundary point k = (0.5, 0, 0), to within 0.01 eV. But r²SCAN puts europium's filled 4f states too high, so the real gap may be much wider. Here k is in the reciprocal axes of the conventional cell."], "on_the_method": {"caveats": ["The valence bands are as high at the zone-boundary point k = (0.5, 0, 0), to within 0.01 eV. But r²SCAN puts europium's filled 4f states too high, so the real gap may be much wider."]}}, "run_times": {"this_calculation": ["The learned potential PET-OMat, first guess at the structure, which DFT may not use (36 atoms): 11 s on 4 vCPUs (Intel Xeon).", "r²SCAN+D3 single point, 24 runs (spin-polarised): from 17 s (36 atoms, 12 k-points, light settings) to 2.7 min (36 atoms, 54 k-points) on 16 vCPUs, summing to 25 min.", "r²SCAN+D3 relaxation, 2 runs (36 atoms, spin-polarised): 2.0 min (24 k-points, 10 steps) and 4.8 min (12 k-points, 9 steps) on 16 vCPUs.", "r²SCAN+D3 single point with band energies, 2 runs (36 atoms, 48 k-points, spin-polarised): 2.8 min (bands at 21 k-points) and 5.3 min (bands at 71 k-points) on 16 vCPUs (Intel Xeon).", "s-dftd3, D3 dispersion energies at several volumes (36 atoms): 1 s on 4 vCPUs (Intel Xeon).", "Together these used 11 vCPU-hours."]}}